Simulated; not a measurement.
{"title": "A matched pair for the selective deposition of HfO₂: Hf(NEtMe)₄, with no inhibitor, on Cu(100) and on SiO₂", "precursor": "Hf(NEtMe)₄ [tetrakis(ethylmethylamido)hafnium]", "series": ["Selective deposition: Hf(NEtMe)₄ [tetrakis(ethylmethylamido)hafnium], with no inhibitor, on two surfaces. The first is each member in turn, and the second is amorphous SiO₂ with 4.1 OH per nm²", "Selective deposition: each precursor, with no inhibitor, on two surfaces. The first is bare Cu(100), and the second is amorphous SiO₂ with 4.1 OH per nm²"], "method": "Plane-wave PAW DFT, on periodic slabs. Learned potentials quenched any glass and proposed the poses and paths, and r²SCAN+rVV10 refined the lowest, so it gives the structures, bond lengths and charges. The other functionals' energies are single points on those structures, with hybrids only where the slab has a gap. A lower pose or path may exist, and only a few sorts of first reaction were searched.", "known_errors": "Such calculations failed our test of whether they predict a measured selectivity. A kinetic rule, which we fixed beforehand, turned their energies into a call of growth on one surface, on the other, or with no selectivity. It was right for 22 of 50 published cases (44%), where always saying “no selectivity” is right for 25. Of the 25 selective cases it got 6 and had 3 backwards, and it called 9 of the other 25 selective. Where all the functionals agreed it was right for 19 of 38. On 24 further cases it got 11, as does that same guess. This tests the slabs, the energies and that rule together, and says nothing of any one energy's accuracy. The simpler comparisons of rates that are given here weren't tested themselves, and neither they nor the methods' agreement should be read as a forecast of whether or where a film grows. Each surface is one small, ideal patch, which is taken to stay as it is. A rate is that of the most reactive site that was found, however scarce, so a face with few such sites can seem as reactive as one with many. Steps, grain boundaries, dirt, later reactions, the precursor's decomposition in the gas and the growth of nuclei are left out, so a ratio of first steps' rates isn't a film's selectivity. This method's transition states missed our check against measurements: r²SCAN+rVV10 put 18 of 19, mostly of small molecules on silicon and metals, lower against the gas than experiments do, and was off by 0.38 eV on average (76% of their mean size, or 3.7 decades in a rate at 250 °C), and rev-vdW-DF2 by 0.30 eV (59%). A second check judged r²SCAN+rVV10's mean errors by pass marks that we fixed beforehand. Its measurements are mostly of small molecules, and its desorptions mostly of weakly bound ones, near 200 K. The 55 free-energy barriers to desorption from metals were 22% off, mostly too high, which passes, but is no better than guessing one value for all (rev-vdW-DF2 was 30% off, mostly too low, and misses). Without Au and Ag r²SCAN+rVV10's error is 32%, which would miss. The 31 on bare oxides and graphite were 18% off, which passes (rev-vdW-DF2 was 29% off, and misses). The 20 prefactors of desorption were 1.5 decades off, mostly too high, which only just passes, but is no better than guessing one value for all. The 16 free-energy barriers to a first reaction on metals were 26% off, mostly too low, which misses (rev-vdW-DF2 was 26% off, mostly too low, and misses). The 14 free-energy barriers to a layer's decomposition on metals were 51% off, mostly too high, which misses, and is no better than guessing one value for all (rev-vdW-DF2 was 50% off, and misses). The worst was four times too high, in a perfect layer that left its fragments no free site, and 3 more layers gave no value. The 10 chances that a precursor reacts at a collision were 4.2 decades off, too high in 8, which misses, and is no better than guessing one value for all (rev-vdW-DF2 was 4.0 decades off, too high in 8, and misses). About half of those references are our estimates from the dose that saturates a face, whereas the calculation is for its best site. The 12 chances that H₂ or CH₄ reacts at a collision with a metal were 1.6 decades off, too high in 12, which passes (rev-vdW-DF2 was 1.0 decades off, too high in 10, and passes). The 43 full layers' densities were 27% off, which misses. On metals the outcome was right for 42 of 43 molecules that react on heating, and 18 of 27 that leave whole, which misses. Another 5 of its slowest cases hadn't ended. No rate was checked for a precursor of Mo, Ru or Hf, on a native oxide, or for any precursor on a layer. The SiO₂ slab isn't in its lowest form. The values here count from the slab as it was prepared, unless they say otherwise.", "definitions": "Energies are electronic ones, in eV, with no zero-point term. A binding energy, a top and a reaction energy count from the surface and the molecule apart, and are negative where they lie lower. A reaction's top is its highest saddle, or what stands in for one, and its products may lie higher still. Its barrier is that top above the whole molecule's bound state, as it's given. No barrier was searched between that state and the gas or a path's start, so the desorption barrier is taken as the binding's size. A reaction's values are those of the site where its path was followed, and its product may lie lower at another. A table of the fastest reaction's rates takes each method's own fastest at each temperature. A star marks what is bound to the surface, and ·H a molecule or ligand that has taken up a hydrogen.", "rates": {"about": "Rates are by transition-state theory, from each named method's energies on r²SCAN+rVV10's structures, with a value for each temperature. The spread is the range of the methods' logarithms. rev-vdW-DF2 and optB88-vdW are close kin, so their agreement shows little. Gases are ideal, with their translation, rigid rotation, symmetry number and spin. Calculated vibrations are r²SCAN+rVV10's harmonic ones, of the whole molecule and of the surface's light atoms that it engages. A small imaginary one counts as real, and any under 50 cm⁻¹ is raised to that. Every site is taken to cover 0.2 nm², to match the calculated one, to ignore its neighbours and to trap each molecule that strikes it while it's empty. Desorption follows from that by detailed balance. “At once” marks a constant over kT/h, about 10¹³ s⁻¹, where this theory fails and no spread is given. A reaction's rate is how fast an unreacted site is converted for good, if that were its only reaction. A product can fall back until its by-product leaves, or until a further step uses it up, which is assumed to take a second. Only the time that a site spends unreacted is counted, so a rate can exceed that step's. A reaction with no barrier, whose product lies below the bound molecule, is taken straight from the gas, with no wait as that molecule, so its rate is an upper limit. An H atom that splits off an arriving molecule on a metal is assumed not to return. The rate includes the wait for a molecule, so it can't exceed the collisions, and methods that all reach that limit may still differ on the barrier. Tunnelling, other conformers and a weakly bound molecule's free gliding are left out, so the spread isn't the whole error. These are single steps on an ideal face, and not rates of growth.", "celsius": [150, 250, 350], "pressures_Pa": {"precursor": 10}}, "surfaces": {"Cu(100)": {"is": "bare Cu(100)", "work_function_eV": {"r²SCAN+rVV10": 4.66}}, "SiO₂": {"is": "amorphous SiO₂ with 4.1 OH per nm²", "note": "This is one patch of 1.5 nm² of one glass, whose sites differ from each other and from other patches'. It has strained small rings, and hollows about 5 Å deep.", "slab's_band_edges_from_the_vacuum_eV": {"r²SCAN+rVV10": {"highest_filled": -8.15, "lowest_empty": -1.93}, "HSE06-D3(BJ)": {"highest_filled": -9.09, "lowest_empty": -1.75}}}}, "precursor_on_the_clean_surfaces": {"Cu(100)": {"cell": "1.01 nm², 64 atoms before the gas, 4×4 k-points and 510 eV", "doubts": ["Some of these results are doubtful; see the notes after them."], "whole_molecule": {"held_by": "3 bonds between its Hf and the face's Cu and 2 bonds between its N and the face's Cu", "shortest_distances_Å": {"its Hf to the face's Cu": 2.91, "its N to the face's Cu": 2.11}, "its_most_stretched_bond": "Hf–N, by 6%", "bader_charge_of_the_bound_molecule_e": -0.01, "binding_energy_eV": {"r²SCAN+rVV10": -2.22, "rev-vdW-DF2": -1.56, "optB88-vdW": -1.82, "spread": "0.66 eV (30%)"}, "vibrations": "calculated", "desorption": {"log10_prefactor_per_second_at_250_C": 22.7, "log10_rate_constant_per_second": {"r²SCAN+rVV10": [-3.0, 1.9, 5.2], "rev-vdW-DF2": [4.9, 8.3, 10.6], "optB88-vdW": [1.8, 5.8, 8.5], "spread": [7.9, 6.4, 5.4]}}}, "fastest_reaction_by_r²SCAN+rVV10_at_250_C": {"equation": "Hf(NEtMe)₄ → C₁₂H₃₁HfN₄* + H*, by C–H scission", "doubts": ["Some of these results are doubtful; see the notes after them."], "sort": "scission of one of its C–H bonds", "lengths_at_its_top_Å": {"C–H, parting": 1.84}, "bader_charge_of_the_gas's_atoms_at_its_end_e": -0.5, "barrier_eV": {"r²SCAN+rVV10": 0.99, "rev-vdW-DF2": 1.0, "optB88-vdW": 1.08, "spread": "0.09 eV (9%)"}, "top_eV": {"r²SCAN+rVV10": -1.23, "rev-vdW-DF2": -0.56, "optB88-vdW": -0.74, "spread": "0.67 eV (54%)"}, "reaction_energy_eV": {"r²SCAN+rVV10": -1.98, "rev-vdW-DF2": -1.19, "optB88-vdW": -1.34, "spread": "0.79 eV (40%)"}, "vibrations": "calculated", "log10_prefactor_per_second_at_250_C": 13.6, "notes_on_the_results": {"doubts": ["By r²SCAN+rVV10 at 250 °C its H could return within a second, so its rate holds only if that H is carried off.", "On its path the molecule comes near its periodic image, so the values include that contact.", "Its reaction energy is that of a lower form of the product, to which no way was calculated."]}}, "log10_rate_of_the_fastest_reaction_per_site_per_second": {"r²SCAN+rVV10": [4.0, 4.0, 4.0], "rev-vdW-DF2": [3.2, 1.3, 0.2], "optB88-vdW": [3.9, 2.9, 1.7], "spread": [0.8, 2.7, 3.8]}, "other_reactions": [{"equation": "Hf(NEtMe)₄ → Hf(NEtMe)₃* + NEtMe*", "doubts": ["Some of these results are doubtful; see the notes after them."], "r²SCAN+rVV10": {"top_eV": -1.78, "reaction_energy_eV": -2.49}, "notes_on_the_results": {"doubts": ["On its path the molecule comes near its periodic image, so the values include that contact.", "Its reaction energy is that of a lower form of the product, to which no way was calculated."]}}], "notes_on_the_results": {"doubts": ["The bound molecule comes within 2.3 Å of its periodic image, so its energy includes that contact."]}}, "SiO₂": {"cell": "1.45 nm², 101 atoms before the gas, 1×1 k-points and 540 eV", "whole_molecule": {"held_by": "1 bond between its N and the face's Si, 1 bond between its Hf and the face's O and 1 hydrogen bond between its N and the face's H", "shortest_distances_Å": {"its N to the face's Si": 1.88, "its Hf to the face's O": 2.26, "its N to the face's H": 1.71}, "its_most_stretched_bond": "Hf–N, by 10%", "bader_charge_of_the_bound_molecule_e": 0.15, "binding_energy_eV": {"r²SCAN+rVV10": -1.71, "rev-vdW-DF2": -1.52, "optB88-vdW": -1.96, "HSE06-D3(BJ)": -1.72, "ωB97M-V": -1.78, "spread": "0.44 eV (26%)"}, "vibrations": "calculated", "desorption": {"log10_prefactor_per_second_at_250_C": 22.7, "log10_rate_constant_per_second": {"r²SCAN+rVV10": [4.2, 7.7, 10.1], "rev-vdW-DF2": [6.4, 9.5, 11.6], "optB88-vdW": [1.2, 5.3, 8.1], "HSE06-D3(BJ)": [4.0, 7.6, 10.0], "ωB97M-V": [3.2, 7.0, 9.5], "spread": [5.2, 4.2, 3.5]}}}, "fastest_reaction_by_r²SCAN+rVV10_at_250_C": {"equation": "O–H* + Hf(NEtMe)₄ → O–Hf(NEtMe)₃* + HNEtMe, with further changes of bonds", "doubts": ["Some of these results are doubtful; see the notes after them."], "sort": "exchange of its NEtMe with the face's O–H", "reaction_energy_with_the_by_product_in_the_gas_eV": {"r²SCAN+rVV10": -2.05, "rev-vdW-DF2": -2.0, "optB88-vdW": -2.23, "HSE06-D3(BJ)": -2.17, "ωB97M-V": -2.01, "spread": "0.23 eV (11%)"}, "desorption_barrier_of_the_by_product_eV": {"r²SCAN+rVV10": 1.4, "rev-vdW-DF2": 1.27, "optB88-vdW": 1.49, "HSE06-D3(BJ)": 1.35, "ωB97M-V": 1.51, "spread": "0.24 eV (17%)"}, "vibrations": "calculated", "notes_on_the_results": {"doubts": ["No barrier was found on the path to its product, so its rate is an upper limit.", "Bonds other than its own changed too, and the energies include that."]}}, "log10_rate_of_the_fastest_reaction_per_site_per_second": {"r²SCAN+rVV10": [4.1, 4.1, 4.0], "rev-vdW-DF2": [4.1, 4.1, 4.0], "optB88-vdW": [4.1, 4.1, 4.0], "HSE06-D3(BJ)": [4.1, 4.1, 4.0], "ωB97M-V": [4.1, 4.1, 4.0], "spread": [0.0, 0.0, 0.0]}}}, "comparison": {"about": "These are calculated steps on ideal slabs, and no forecast of whether or where a film grows, even where the methods agree. A rule that we built on such steps called 22 of 50 published cases of selective deposition rightly (44%), where always saying “no selectivity” gets 25. What follows comes from the same states as the rates above. The precursor's uptake is how often an empty site gains it for at least a second. Where the bound molecule stays that long, every collision is assumed to count, less any that a calculated saddle before that state turns back. Otherwise it's the collisions times the chance of its likeliest reaction that leaves its central atom there. It has a range where a product can fall back or carry that atom off, or where the whole molecule, if it ignored its neighbours, would fill most sites but leaves within a second, as the further step that uses that state up takes a second or no time. Where r²SCAN+rVV10 has a by-product leave within that second, its calculated exit is the further step, and gives no range.", "log10_of_the_precursor's_uptake_on_Cu(100)_over_that_on_SiO₂": {"r²SCAN+rVV10": [0.0, 0.0, 0.0], "rev-vdW-DF2": [-0.9, "-2.8 to -1.0", "-3.8 to -2.4"], "optB88-vdW": [0.0, "-1.1 to 0.0", "-2.4 to -0.5"], "spread": [0.9, 2.8, 3.8]}, "at_250_C": "By r²SCAN+rVV10, on Cu(100) the precursor is taken up by reacting (Hf(NEtMe)₄ → C₁₂H₃₁HfN₄* + H*, by C–H scission), at about 10^4 s⁻¹. On Cu(100) that holds only if the H that it loses doesn't return. On SiO₂ the precursor is taken up by reacting (O–H* + Hf(NEtMe)₄ → O–Hf(NEtMe)₃* + HNEtMe, with further changes of bonds), at about 10^4 s⁻¹. On SiO₂ DFT didn't search for a barrier on the way to that path's start, so the rate may be too high. Its calculated uptake is within tenfold on the two by r²SCAN+rVV10, but at least tenfold faster on SiO₂ by rev-vdW-DF2, but left undecided between the two by optB88-vdW. It's over 1 s⁻¹ on both by all 3 methods."}, "run_times": {"about": "Measured hours of all the calculations that this pair draws on, most of which other records share. A card is a GPU.", "programs": ["dft", "dft", "PET-MAD-S 1.6.0", "dft-python", "simple-dftd3 1.7"], "r²SCAN+rVV10": {"core_hours": 1488.59}, "rev-vdW-DF2": {"core_hours": 54.09}, "optB88-vdW": {"core_hours": 54.86}, "HSE06-D3(BJ)": {"core_hours": 1.03, "card_hours": 0.02}, "ωB97M-V": {"core_hours": 5.09, "card_hours": 0.04}, "searches, and other runs": {"core_hours": 170.62, "card_hours": 0.05}}}